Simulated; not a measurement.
{"formula": "Na2Al2Si3O10·2H2O", "space_group": "Fdd2", "property": "band gap under pressure", "method": {"name": "r²SCAN, from cells of slightly less and more volume with the shape and atoms relaxed, at 0 K", "program": "dft", "known_error": "In our tests of r²SCAN on nine mostly stiff crystals without moments, the gap's dE/d ln V was on average 1.0 eV from the measured one and its dE/dP 7 meV per GPa, though a soft crystal's error per GPa can be many times that."}, "notes": ["The remaining notes are on the crystal's structure and ground state.", "The gap in r²SCAN is typically 20 to 30% too narrow, by our tests."], "caution": "The crystal's structure or ground state is in some doubt; see the notes after the results.", "structure": {"cell": {"a": 18.266, "b": 18.591, "c": 6.585}, "sites": [["Na", "16b", 0.0297, 0.2193, 0], ["Al", "16b", 0.0366, 0.4054, 0.2523], ["H", "16b", 0.051, 0.3562, 0.8309], ["H", "16b", 0.1026, 0.3118, 0.6875], ["Si", "8a", 0, 0, 0.3672], ["Si", "16b", 0.0975, 0.0382, 0.9944], ["O", "16b", 0.0225, 0.4308, 0.0002], ["O", "16b", 0.0449, 0.0978, 0.8914], ["O", "16b", 0.0559, 0.3108, 0.7567], ["O", "16b", 0.0702, 0.0226, 0.2277], ["O", "16b", 0.0687, 0.3167, 0.2577], ["O", "16b", 0.0984, 0.4641, 0.3672]], "relaxed_in": "r²SCAN", "starting_structure": "a measured one from the Crystallography Open Database"}, "values": {"gap_slope_with_pressure_meV_per_GPa": 76.1, "gap_slope_with_log_volume_eV": -3.92, "least_direct_gap_slope_with_log_volume_eV": -3.92, "hydrostatic_bulk_modulus_GPa": 51.5}, "measured": ["Measured: bulk modulus 46.6 GPa (natrolite, isotropic polycrystalline average).", "Measured: bulk modulus 48.9 GPa (natrolite, single crystal, 298 K, adiabatic).", "Measured: bulk modulus 46.6 GPa (natrolite)."], "ground_state": {"method": "r²SCAN", "program": "dft", "energy_above_hull_meV_per_atom": 0, "band_gap_eV": 5.27, "magnetic_order": "none"}, "notes_on_the_results": {"notes": ["With 2% less and more volume (steps of 0.02 in ln V), and the shape and atoms relaxed, the pressure changes by +1.10 and −0.96 GPa, which is a bulk modulus of 51.5 GPa. Each 1% of volume changes a by 0.44%, b by 0.42% and c by 0.13%.", "The r²SCAN gap changes by +79 meV when squeezed and by −78 meV when stretched, so dE/d ln V is −3.92 eV and dE/dP is 76.1 meV per GPa.", "The gap stays direct, so the least direct gap has nearly the same slope.", "The remaining notes are on the crystal's structure and ground state.", "Learned potentials relaxed some other structures of this formula and put them higher, and DFT didn't calculate them, so one may still be lower."]}, "run_times": {"this_property": ["r²SCAN relaxation in a fixed cell, 6 runs (46 atoms, 81 k-points): from 34 s (4 steps) to 64 s (5 steps) on 16 vCPUs (AMD EPYC), summing to 5.2 min.", "r²SCAN single point with band energies, 3 runs (46 atoms, 24 k-points, bands at 36 k-points): 18 to 24 s each on 16 vCPUs, summing to 64 s.", "Together these used 1.7 vCPU-hours."]}}